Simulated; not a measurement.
{"step": "HCOOH* → HCOO* + H*", "covered_by": "CH2CHCH2*, 3 in the cell, or 2.9 a nm²", "face": "Ru(0001)", "about": "Part of a network of reactions for the thermal atomic layer deposition of Ru on itself. The slab was cut from the crystal at rev-vdW-DF2's lattice (a = 2.711, c = 4.276 Å), and is 6.4 Å thick, with its lowest 50% of atoms held. In rev-vdW-DF2's tests of this slab with Cl, CO and an adatom, a finer k-mesh than the energies' moved an energy of adsorption by up to 0.01 eV (0.5%), a wider cell (where the site was the same) by 0.01 eV (0.6%), and more held layers by 0.07 eV (3.3%), where the percentages are of those energies' mean size.", "method": "Plane-wave PAW DFT in our DFT code. rev-vdW-DF2 made the structures and vibrations, from starts that learned potentials proposed, and r²SCAN+rVV10, optB88-vdW and RPBE are single points on those structures. optB88-vdW is close kin to rev-vdW-DF2, so their agreement shows little. RPBE has no dispersion, so it binds large fragments too weakly, to the slab and to each other. A star marks what is adsorbed. Energies are electronic, with no zero-point energy unless they say so. PET-MAD ran with D3 dispersion. The slab is Ru64, with its lowest 32 atoms held, in a cell of 1.02 nm² by 25 Å, with a dipole correction. Its k-mesh is 2×2 shifted for structures and 3×3 shifted for energies, which are extrapolated from a Gaussian smearing of 0.2 eV. Each energy had a search for lower electronic states. rev-vdW-DF2's also tested for a magnet, and the other methods have spin only where it found one. In a bond or a structure the slab's atoms are marked (s) and the layer's (l), and z is from the slab's highest atom under the layer alone. Atoms count as bonded within 1.22 times the sum of their covalent radii plus 0.1 Å, and hollows of different stacking aren't told apart. Wavenumbers are with the slab held still, so by the reduced mass the stretch of a bond to one of its atoms is too low, by up to about half where that atom is much the lighter. The layer is held still too, so the stretch of a heavy atom's bond to one of its light atoms can be several times too low. The layer's copies are spectators, and whatever the equation names is added to them. Every structure has that same count, which stay whole on the slab but are arranged anew, and its energy is taken against the layer alone, as its own search arranged it, which needn't be the lowest way. What is added can squeeze the spectators into the rest of a small cell, which can cost more than on a wide face at this coverage. Only a metal atom that is added, bare or in a complex, may bond to spectators, and not if one of its ligands is their like. Any other bond to one counts as another species, and so as another step. Whether such a layer would form, or last at a process's temperature, isn't tested here. Each reactant and product is at its lowest found, in a cell of its own with the whole layer.", "the_layer_alone_in_rev-vdW-DF2": {"copies_by_their_bonds": {"C to 1 Ru (×3)": 2, "C to 1 Ru; C to 2 Ru (×2)": 1}}, "search": "The learned potential PET-MAD began 18 scans and 40 guesses with the bonds half made, tried tops in 64 further arrangements of the spectators, and refined the lowest. DFT tried 3 of its lowest paths, and a lower one may exist. Moves between sites, of the spectators too, are taken to be faster than the step.", "known_errors": ["Against 15 barriers of small molecules on Ru, Rh, Ir and NiAl, derived from measurements (three are those of functionals that match molecular beams, one of them RPBE), the mean absolute error was 0.41 eV (46% of the mean size) in rev-vdW-DF2, 0.50 (55%) in r²SCAN+rVV10, 0.35 (39%) in optB88-vdW and 0.16 (18%) in RPBE. On average rev-vdW-DF2 put the 7 from the gas 0.56 eV (77%) too low, the 5 splittings on the surface 0.29 eV (31%) too low and the 3 recombinations 0.28 eV (22%) too high. In rev-vdW-DF2, 29 differences between them of over 0.2 eV (0.87 on average) were 58% off, and 86% had the right sign. So rev-vdW-DF2 missed our pass mark (0.2 eV and 25%, with differences under 50% off and 85% right in sign). RPBE met it. Trends between faces are barely tested. No measured case had a halogen, a precursor or a large ligand, or was on Mo or a silicide.", "That check is of clean faces. Among spectators only two values were checked, water's binding among O on Ru and CO's barrier to burning among O on Rh (with 0.44 of a layer, against the measured 0.5), and the mean absolute error was 0.18 eV (20% of the mean size) in rev-vdW-DF2, 0.33 (37%) in r²SCAN+rVV10, 0.18 (21%) in optB88-vdW and 0.27 (30%) in RPBE. These are too few for a pass.", "A lower arrangement may exist. A fragment that is no step's reactant has seldom had such a start.", "Of 161 random states and tops on covered faces, a search twice as long from another seed found one lower by over 0.1 eV for 29 (18%), by 1.12 eV at most, and only a higher one for 25. It found one for 1 of the 2 that had none.", "In 14 random cases with no spin in the narrower cells, VASP's r²SCAN+rVV10 gave the saddles' heights over their two ends within 0.008 eV of this program's on average (1.0% of their mean size), and 0.04 eV at worst."], "outcome": "The top is a saddle that was converged on DFT's forces, with a negative curvature along its mode. DFT relaxations from its two sides gave the structures before and after it. Those could stop at 0.05 eV/Å, so either may be a shelf and no true minimum.", "top_above_the_reactants_eV": {"covered": {"rev-vdW-DF2": 0.1, "r²SCAN+rVV10": 0.11, "optB88-vdW": 0.11, "RPBE": 0.14, "range": "0.04 eV, 35% of their mean size (0.01 eV without RPBE)"}, "clean": {"rev-vdW-DF2": 0.31, "r²SCAN+rVV10": 0.32, "optB88-vdW": 0.33, "RPBE": 0.39}}, "top_above_the_free_molecule_eV": {"covered": {"rev-vdW-DF2": -0.69, "r²SCAN+rVV10": -0.86, "optB88-vdW": -0.79, "RPBE": 0.18, "range": "1.04 eV, 165% of their mean size (0.17 eV without RPBE)", "signs": "differ, but only by RPBE's"}, "clean": {"rev-vdW-DF2": -0.53, "r²SCAN+rVV10": -0.7, "optB88-vdW": -0.54, "RPBE": 0.2}}, "top_above_the_products_eV": {"covered": {"rev-vdW-DF2": 1.36, "r²SCAN+rVV10": 1.57, "optB88-vdW": 1.34, "RPBE": 1.1, "range": "0.47 eV, 35% of their mean size (0.23 eV without RPBE)"}, "clean": {"rev-vdW-DF2": 1.39, "r²SCAN+rVV10": 1.55, "optB88-vdW": 1.39, "RPBE": 1.24}}, "reaction_energy_eV": {"covered": {"rev-vdW-DF2": -1.26, "r²SCAN+rVV10": -1.46, "optB88-vdW": -1.23, "RPBE": -0.96, "range": "0.50 eV, 41% of their mean size (0.23 eV without RPBE)", "signs": "agree"}, "clean": {"rev-vdW-DF2": -1.07, "r²SCAN+rVV10": -1.23, "optB88-vdW": -1.06, "RPBE": -0.86}}, "rise_of_the_top_from_the_clean_face_eV": {"rev-vdW-DF2": -0.17, "r²SCAN+rVV10": -0.16, "optB88-vdW": -0.25, "RPBE": -0.02, "range": "0.23 eV, 153% of their mean size (0.09 eV without RPBE)", "signs": "too near zero to tell"}, "rates": {"about": "By transition-state theory, at kT/h over the highest in free energy of the top and the two sides, with no tunnelling, diffusion or count of equivalent paths. Where two fragments meet, a constant is per site, and is to be multiplied by both coverages. The adsorbate's atoms vibrate harmonically on a rigid slab, with imaginary modes and those under 50 cm⁻¹ raised to that, which understates the entropy of what is loosely bound. They leave out the layer's own vibrations and the entropy of its arrangements.", "°C": [200, 300, 400], "forward": "In every method its free energy only falls, so it's at the theory's ceiling of kT/h, about 1e13 per s.", "backward": {"rev-vdW-DF2_zero_point_change_to_the_top_eV": -0.09, "rev-vdW-DF2_prefactor_over_the_top_at_300_°C_per_s": "3.9e+13", "log10_rate_constant_per_s": {"rev-vdW-DF2": [-0.7, 1.9, 3.8], "r²SCAN+rVV10": [-2.7, 0.2, 2.3], "optB88-vdW": [-0.3, 2.2, 4.0], "RPBE": [2.6, 4.6, 6.0], "range": [5.3, 4.4, 3.7], "range_without_RPBE": [2.4, 2.0, 1.7]}}, "from_the_gas": {"about": "Of an ideal gas that is trapped at every collision, and then either leaves or takes this step, on 15 sites a nm². It assumes a free way to where the path begins, which may be a ready hole in the layer, so the real chance may be orders of magnitude lower.", "collisions_per_site_and_s_at_10_Pa": [12000.0, 11000.0, 10000.0], "log10_chance_per_collision_if_the_way_in_is_free": {"rev-vdW-DF2": [0.0, 0.0, 0.0], "r²SCAN+rVV10": [0.0, 0.0, 0.0], "optB88-vdW": [0.0, 0.0, 0.0], "RPBE": [-4.4, -4.2, -4.0], "range": [4.4, 4.2, 4.0], "range_without_RPBE": [0.0, 0.0, 0.0]}}}, "in_rev-vdW-DF2": {"apart": {"HCOOH*": "O to 1 Ru", "H*": "H to 3 Ru", "HCOO*": "O to 1 Ru (×2)"}, "along_the_path": {"before": {"eV_against_the_top_on_the_structures_mesh": -0.12, "parting_O4–H5_Å": 1.05, "bonded": "O to 1 Ru"}, "top": {"eV_against_the_top_on_the_structures_mesh": 0.0, "parting_O4–H5_Å": 1.32, "bonded": "O to 1 Ru"}, "after": {"eV_against_the_top_on_the_structures_mesh": -1.25, "parting_O4–H5_Å": 3.23, "bonded": "O to 1 Ru (×2); H to 3 Ru"}}, "at_the_top": {"bonds_to_the_slab_Å": {"O1–Ru(s)": [2.16]}, "own_bonds_Å": {"O1–C2": 1.26, "C2–H3": 1.11, "C2–O4": 1.27}, "bader_charge_e": -0.42, "bader_charges_e": {"O1": -1.14, "C2": 1.57, "H3": 0.06, "O4": -1.09, "H5": 0.18}, "work_function_eV": {"the_layer_alone": 3.92, "with_it": 3.94}, "wavenumbers_cm-1": "1039i 64 96 120 228 279 289 645 679 890 961 1287 1340 1552 2894", "to_the_nearest_spectators_Å": ["O1–H(l) 2.21", "O1–H(l) 2.77", "C2–H(l) 3.14"], "structure_Å": "O1 0.00 0.00 2.16; C2 -0.01 -0.94 3.00; H3 0.06 -0.65 4.07; O4 -0.09 -2.19 2.77; H5 -0.10 -2.43 1.47; Ru(s) -0.12 -0.05 0.00; H(l) -0.72 2.06 2.56; H(l) 1.66 2.21 1.95; H(l) 2.96 -0.50 2.10"}}, "doubts": ["The barrier to getting through the layer from the gas has no estimate here, and may be what limits this step."], "run_times": ["a search for a fragment's layers with the learned potential PET-MAD (136 atoms): 3,846 s on 16 vCPUs (AMD EPYC).", "anneals by molecular dynamics, and relaxations with a learned potential, and not DFT (88 atoms): 125 s on one shared H100.", "relaxations with a learned potential, and not DFT (88 atoms): 2 s on one shared H100.", "rev-vdW-DF2 relaxation of a slab in our DFT code, 4 runs (88 atoms): 64 to 194 s each on 16 vCPUs (AMD EPYC).", "rev-vdW-DF2 single point on a slab in our DFT code, with a search for lower electronic states, 3 runs (88 to 93 atoms): 24 to 547 s each on 16 vCPUs (AMD EPYC, Intel Xeon).", "a search for a fragment's poses with the learned potential PET-MAD (69 atoms): 489 s on 16 vCPUs (AMD EPYC).", "a search for a step's saddles with the learned potential PET-MAD, 2 runs (69 to 93 atoms): 567 to 1,134 s each on 16 vCPUs (AMD EPYC).", "a search for a fragment's poses among spectators with the learned potential PET-MAD (93 atoms): 339 s on 16 vCPUs (AMD EPYC).", "rev-vdW-DF2 search for a saddle and its ends in our DFT code, with the learned potential PET-MAD choosing the steps (93 atoms): 1,814 s on 16 vCPUs (Intel Xeon).", "r²SCAN+rVV10 single point on a slab in our DFT code, with a search for lower electronic states, 2 runs (88 to 93 atoms): 158 to 660 s each on 16 vCPUs (AMD EPYC, Intel Xeon).", "optB88-vdW single point on a slab in our DFT code, with a search for lower electronic states, 2 runs (88 to 93 atoms): 54 to 92 s each on 16 vCPUs (AMD EPYC, Intel Xeon).", "RPBE single point on a slab in our DFT code, with a search for lower electronic states, 2 runs (88 to 93 atoms): 42 to 127 s each on 16 vCPUs (AMD EPYC, Intel Xeon).", "rev-vdW-DF2 force constants of an adsorbate by finite differences in our DFT code (93 atoms): 379 s on 16 vCPUs (AMD EPYC)."]}